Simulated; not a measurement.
{"formula": "Na3HfV2S6", "space_group": "C2/m", "property": "magnetic ground state among collinear orders", "method": {"name": "r²SCAN", "program": "dft", "known_error": "On insulators without a U in our tests, it told rightly whether a magnet has a net moment or is an antiferromagnet in 124 of 135, missed measured ordered moments by 0.4 μB on average, and gave an order to 9 of 22 that really have none. Its competing phases and elements may have used any of our builds. Put on one zero, their energies agreed within 0.13 meV per atom in nine of ten, but about one magnetic run in fifty ended in another state."}, "notes": ["The moments are spins alone, and a site's is that within a sphere whose radius is about 0.4 of its atom's shortest bond.", "The values with spin–orbit coupling rest on a further run, with no atom moved and the spins started along c. All the others leave it out."], "caution": "Some of these results are doubtful; see the notes after them.", "values": {"magnetic_order": "antiferromagnetic", "kind_of_order_is_decided_in_this_method": true, "net_moment_μB_per_formula_unit": 0.0, "site_moments_μB": {"V": [2.03, -2.03]}, "with_spin_orbit": {"sizes_of_spin_moments_μB": {"V": 2.03}}, "without_it_on_the_same_k_points": {"sizes_of_spin_moments_μB": {"V": 2.03}}, "list_of_orders_from_another_structure_or_filling": [{"order": "spins opposed in 1/3 of the V–V pairs at 3.65 Å, 1/4 at 6.88 Å and all at 7.30 Å", "energy_meV_per_magnetic_atom": -5.8}, {"order": "the ground state's order (spins opposed in 1/3 of the V–V pairs at 3.65 Å, 3/4 at 6.88 Å and all at 7.30 Å)", "energy_meV_per_magnetic_atom": -5.3}, {"order": "spins opposed in 2/3 of the V–V pairs at 3.65 Å, 1/4 at 6.88 Å and none at 7.30 Å", "energy_meV_per_magnetic_atom": -2.3}, {"order": "spins opposed in 2/3 of the V–V pairs at 3.65 Å, half at 6.88 Å and none at 7.30 Å", "energy_meV_per_magnetic_atom": -1.0}, {"order": "parallel spins", "energy_meV_per_magnetic_atom": 0}, {"order": "spins opposed in all of the V–V pairs at 3.65 Å, half at 6.88 Å and all at 7.30 Å", "energy_meV_per_magnetic_atom": 29}]}, "structure": {"cell": {"a": 6.354, "b": 10.772, "c": 6.92, "beta": 107.6}, "sites": [["Na", "2a", 0, 0, 0], ["Na", "4g", 0, 0.3307, 0], ["Hf", "2d", 0, 0.5, 0.5], ["V", "4h", 0, 0.1575, 0.5], ["S", "4i", 0.2371, 0, 0.7185], ["S", "8j", 0.2363, 0.3299, 0.7101]], "relaxed_in": "r²SCAN", "starting_structure": "a calculated one from the Alexandria database"}, "ground_state": {"method": "r²SCAN", "program": "dft", "energy_above_hull_meV_per_atom": 0}, "notes_on_the_results": {"notes": ["By their coarse meshes of k-points, the list's energies can be several meV off.", "The runs in the list of orders had another structure, spin state or filling of the orbitals than the ground state, so their energies don't measure the coupling of its spins.", "Spins are parallel out to 3.39 Å, and opposed in half of the V–V pairs at 3.75 Å. The spins form (1 1 −1) layers 1.5 to 3.3 Å apart, two up and two down.", "This is the lowest state found from 14 collinear starts. The list's distances and energies, per V, are from rougher runs with fewer k-points, on the structure to which parallel spins first relaxed. With the two compared states relaxed and with the full k-points, this state lies 9.5 meV per V below parallel spins. The order that is lowest in the list has no final run to set against this one, so the pattern of the opposed spins is in doubt. The list leaves out further states, from −0.8 up. In the list, the states at −2.3, 0 and +29 are metals.", "Parallel spins gain 37 meV per V in another structure, to which an opposed order led, and the comparison allows for that.", "In its magnetic order, a distortion strains the crystal by up to 0.2% and shifts atoms by up to 0.01 Å, which is averaged out in the structure that is given.", "Without a U, the gap in r²SCAN of a compound with moments on an open d shell can be several times too narrow."]}}